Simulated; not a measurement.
{"material": "YNiAl3", "space_group": "Pnma (62)", "method": "Plane-wave PAW DFT in our DFT code, on a perfect, fully ordered crystal, which may really be disordered, or stable only at another pressure or temperature. The main method, r²SCAN, relaxed it at 0 K within its space group, and searched its primitive cell for a lower electronic or magnetic state. Its Fermi surface is in r²SCAN, PBEsol, LAK (the meta-GGA of Lebeda, Aschebrock and Kümmel), HSE06 and r²SCAN with spin–orbit coupling, all from that structure and any moments, with no further search. Spin–orbit coupling is left out unless it's named. The interpolated bands were cut into sheets at a row of energies, for a thermal mean at 295 K, and Chambers's formula was summed over the electrons' semiclassical orbits on them, without magnetic breakdown. Except in any section on phonons, the scattering isn't calculated. Every state is assumed to have either the same mean free path λ or the same relaxation time, whose size then cancels from the weak-field Hall coefficient. In r²SCAN, PBEsol, LAK, HSE06 and r²SCAN with spin–orbit coupling the sheets are the program's coarser ones, since the run with the usual ones failed. The Hall tensors for assumed scattering in r²SCAN, PBEsol, LAK, HSE06 and r²SCAN with spin–orbit coupling, at 295 K, and any bands' parts of them, come instead from further runs, in which our own code summed the weak-field limit of Chambers's formula over the sheets' triangles, with no orbits. Those sheets were cut at the usual accuracy, though in PBEsol, LAK, HSE06 and r²SCAN with spin–orbit coupling without the program's optional refinement.", "definitions": "The Hall tensor R is that of E = (R B) × J, and is negative for electrons. Its mean is a third of its trace. The Hall density is 1/|eR|, from that mean, and counts the carriers only for a single round pocket. ρλ is the resistivity times an equal path, and its mean is that of the mean conductivity. The Hall mobility is the size of the mean R over the mean resistivity, so in an anisotropic metal it mixes directions. It's left out where the anisotropy is extreme, or puts it above the mobility for every choice of axes. The ballistic conductance is per area of the named plane. x lies along a, y in the plane of a and b, and z at right angles to both.", "tests": "Our tests, as shares of a Hall tensor's largest component (or of 0.5e-10 m³/C, if that is more), for assumed scattering: in the main method, finer meshes and sheets moved about 4,000 metals' tensors at 0 K by a median 0.3%, about one in 100 by over 10%, and the worst by 56%. Our own sum over the triangles stands in for the orbits where the usual sheets failed, where ρλ differs over tenfold between directions, or where the tensors at 0 and 295 K lie very far apart. In PBEsol, VASP with BoltzTraP2 repeated 131 cells of up to 8 atoms within a median 2.5% for equal paths and 5% for equal times, though a tenth were over about 20% off, and the worst 73%. The finer settings moved the mean transverse magnetoresistance at 100 T nm by a median 0.3% of itself and up to 20%, where it's over 0.001%. HSE06's k-mesh is twice as coarse as the others', and neither it nor the phonons' meshes were tested.", "lab_check": "Our Hall coefficients missed their lab check, which was fixed beforehand for equal paths. In 15 nonmagnetic compounds at room temperature, two of them silicides and none an aluminide, the main method's differed from the measured ones by a median 59%, with one sign wrong, and 5 of 14 elements' signs were wrong too. For equal times the compounds' differed by 57%, with no sign wrong. With the phonons' own scattering they differed by 39%, with no sign wrong, in the 14 that gave a value. Most of the measurements are of films or were read off figures, and three doubtful ones were left out. Other studies of three of our worst misses, which we looked for only afterwards, differ from those used by up to tenfold and lie nearer to ours, so these figures may overstate our errors up to twofold.", "doubts": ["Some of these results are doubtful; see the notes after them."], "with_the_phonons'_scattering": "Its phonons weren't calculated, so its stability is unchecked too.", "Hall_coefficient_at_295_K_for_assumed_scattering_1e-10_m3_C": {"r²SCAN": {"equal_mean_free_paths": {"field along a": 2.53, "field along b": 6.37, "field along c": -0.43, "mean": 2.82}, "equal_relaxation_times": {"field along a": 4.35, "field along b": 4.88, "field along c": 1.38, "mean": 3.54}}, "PBEsol": {"equal_mean_free_paths": {"field along a": 2.65, "field along b": 5.38, "field along c": -0.385, "mean": 2.55}, "equal_relaxation_times": {"field along a": 3.61, "field along b": 3.79, "field along c": 1.26, "mean": 2.89}}, "LAK": {"equal_mean_free_paths": {"field along a": 2.32, "field along b": 7.34, "field along c": -0.456, "mean": 3.07}, "equal_relaxation_times": {"field along a": 4.57, "field along b": 6.04, "field along c": 1.49, "mean": 4.03}}, "HSE06": {"equal_mean_free_paths": {"field along a": 2.54, "field along b": 6.49, "field along c": -0.33, "mean": 2.9}, "equal_relaxation_times": {"field along a": 4.18, "field along b": 4.76, "field along c": 1.09, "mean": 3.34}}, "r²SCAN with spin–orbit coupling": {"equal_mean_free_paths": {"field along a": 2.62, "field along b": 6.28, "field along c": -0.539, "mean": 2.79}, "equal_relaxation_times": {"field along a": 4.5, "field along b": 5.07, "field along c": 1.3, "mean": 3.63}}}, "its_mean_for_equal_paths": {"sign": "All 5 methods with a value have it positive, though they share that assumption.", "range_across_methods_1e-10_m3_C": 0.52, "as_percent_of_their_mean_size": 18.0}, "from_that_mean": {"r²SCAN": {"sign": "as of holes", "Hall_density_1e22_per_cm3": 2.21, "Hall_density_per_atom": 0.384, "Hall_mobility_for_each_nm_of_path_cm2_V_s": 1.47}, "PBEsol": {"sign": "as of holes", "Hall_density_1e22_per_cm3": 2.45, "Hall_density_per_atom": 0.425, "Hall_mobility_for_each_nm_of_path_cm2_V_s": 1.35}, "LAK": {"sign": "as of holes", "Hall_density_1e22_per_cm3": 2.03, "Hall_density_per_atom": 0.353, "Hall_mobility_for_each_nm_of_path_cm2_V_s": 1.59}, "HSE06": {"sign": "as of holes", "Hall_density_1e22_per_cm3": 2.15, "Hall_density_per_atom": 0.374, "Hall_mobility_for_each_nm_of_path_cm2_V_s": 1.5}, "r²SCAN with spin–orbit coupling": {"sign": "as of holes", "Hall_density_1e22_per_cm3": 2.24, "Hall_density_per_atom": 0.388, "Hall_mobility_for_each_nm_of_path_cm2_V_s": 1.45}}, "by_band_in_r²SCAN_for_equal_paths": {"about": "The bands near the Fermi level, upwards in energy, but for those with next to no part. Two that a screw axis sticks together on a face of the zone count as one.", "bands": [{"percent_of_the_conductivity": 1.0, "part_of_the_mean_Hall_coefficient_1e-10_m3_C": 1.02}, {"percent_of_the_conductivity": 29.4, "part_of_the_mean_Hall_coefficient_1e-10_m3_C": 3.54}, {"percent_of_the_conductivity": 25.0, "part_of_the_mean_Hall_coefficient_1e-10_m3_C": -0.211}, {"percent_of_the_conductivity": 25.2, "part_of_the_mean_Hall_coefficient_1e-10_m3_C": 0.409}, {"percent_of_the_conductivity": 19.4, "part_of_the_mean_Hall_coefficient_1e-10_m3_C": -1.94}]}, "magnetoresistance": {"about": "The rise of the resistivity in a field, in % and to no finer than 0.001, for equal paths. It depends only on the field times the path. A mean is over fields and currents along x, y and z. These values have no lab check.", "transverse_mean": {"r²SCAN": {"100 T nm": 2.0, "1000 T nm": 44.0}, "PBEsol": {"100 T nm": 2.1, "1000 T nm": 45.0}, "LAK": {"100 T nm": 2.0, "1000 T nm": 44.0}, "HSE06": {"100 T nm": 2.0, "1000 T nm": 44.0}, "r²SCAN with spin–orbit coupling": {"100 T nm": 3.5, "1000 T nm": 67.0}}, "longitudinal_mean": {"r²SCAN": {"100 T nm": 0.67, "1000 T nm": 12.0}, "PBEsol": {"100 T nm": 0.73, "1000 T nm": 13.0}, "LAK": {"100 T nm": 0.66, "1000 T nm": 12.0}, "HSE06": {"100 T nm": 0.66, "1000 T nm": 12.0}, "r²SCAN with spin–orbit coupling": {"100 T nm": 0.62, "1000 T nm": 9.0}}, "in_r²SCAN_at_100_T_nm": {"field along x": {"current along x": 0.71, "current along y": 0.41, "current along z": 6.1}, "field along y": {"current along x": 0.52, "current along y": 0.2, "current along z": 3.0}, "field along z": {"current along x": 1.7, "current along y": 0.46, "current along z": 1.1}}}, "Fermi_surface": {"r²SCAN": {"rho_lambda_1e-16_ohm_m2": {"along a": 31.4, "along b": 9.88, "along c": 42.7, "mean": 19.2}, "mean_speed_1e5_m_s": 5.17, "ballistic_conductance_1e15_S_m2": {"(001)": 0.231, "(100)": 0.281, "(010)": 0.595, "(110)": 0.547, "(101)": 0.275, "(011)": 0.564, "(111)": 0.524}}, "PBEsol": {"rho_lambda_1e-16_ohm_m2": {"along a": 31.0, "along b": 9.75, "along c": 41.5, "mean": 18.9}, "mean_speed_1e5_m_s": 4.83, "ballistic_conductance_1e15_S_m2": {"(001)": 0.236, "(100)": 0.288, "(010)": 0.604, "(110)": 0.555, "(101)": 0.281, "(011)": 0.574, "(111)": 0.532}}, "LAK": {"rho_lambda_1e-16_ohm_m2": {"along a": 31.6, "along b": 9.98, "along c": 43.2, "mean": 19.4}, "mean_speed_1e5_m_s": 5.22, "ballistic_conductance_1e15_S_m2": {"(001)": 0.23, "(100)": 0.278, "(010)": 0.589, "(110)": 0.542, "(101)": 0.272, "(011)": 0.559, "(111)": 0.519}}, "HSE06": {"rho_lambda_1e-16_ohm_m2": {"along a": 31.4, "along b": 9.9, "along c": 43.9, "mean": 19.3}, "mean_speed_1e5_m_s": 6.16, "ballistic_conductance_1e15_S_m2": {"(001)": 0.227, "(100)": 0.28, "(010)": 0.593, "(110)": 0.545, "(101)": 0.273, "(011)": 0.563, "(111)": 0.522}}, "r²SCAN with spin–orbit coupling": {"rho_lambda_1e-16_ohm_m2": {"along a": 31.7, "along b": 9.87, "along c": 43.7, "mean": 19.3}, "mean_speed_1e5_m_s": 5.14, "ballistic_conductance_1e15_S_m2": {"(001)": 0.226, "(100)": 0.278, "(010)": 0.594, "(110)": 0.546, "(101)": 0.272, "(011)": 0.563, "(111)": 0.524}}}, "at_0_K": {"Hall_coefficient_1e-10_m3_C": {"r²SCAN": {"equal_mean_free_paths": {"field along a": 2.6, "field along b": 5.94, "field along c": -0.504, "mean": 2.68}, "equal_relaxation_times": {"field along a": 4.55, "field along b": 4.34, "field along c": 1.38, "mean": 3.42}}}, "largest_change_of_a_component_with_finer_meshes_and_sheets_in_r²SCAN": {"equal_mean_free_paths": {"1e-10_m3_C": 0.029, "percent_of_the_largest_component": 0.5}, "equal_relaxation_times": {"1e-10_m3_C": 0.034, "percent_of_the_largest_component": 0.8}}}, "copper_calculated_likewise": {"Hall_coefficient_at_295_K_1e-10_m3_C": {"with_the_phonons'_scattering": {"r²SCAN": -0.399, "PBEsol": -0.389, "RPBE": -0.477}, "equal_mean_free_paths": {"r²SCAN": -0.357, "PBEsol": -0.358, "LAK": -0.35, "HSE06": -0.375}, "equal_relaxation_times": {"r²SCAN": -0.452, "PBEsol": -0.453, "LAK": -0.444, "HSE06": -0.472}}, "transverse_magnetoresistance_at_100_T_nm_percent": {"r²SCAN": 0.027, "PBEsol": 0.027, "LAK": 0.027, "HSE06": 0.028}}, "structure_in_r²SCAN": {"conventional_cell": {"lengths_A": [8.1213, 4.0287, 10.609], "angles_deg": [90.0, 90.0, 90.0]}, "primitive_vectors_A": [[8.1213, 0.0, 0.0], [0.0, 4.0287, 0.0], [0.0, 0.0, 10.609]], "fractional_sites": [["Y", 0.1861, 0.25, 0.0085], ["Y", 0.3139, 0.75, 0.5085], ["Y", 0.8139, 0.75, 0.9915], ["Y", 0.6861, 0.25, 0.4915], ["Ni", 0.1071, 0.25, 0.3573], ["Ni", 0.3929, 0.75, 0.8573], ["Ni", 0.8929, 0.75, 0.6427], ["Ni", 0.6071, 0.25, 0.1427], ["Al", 0.0542, 0.25, 0.5832], ["Al", 0.4458, 0.75, 0.0832], ["Al", 0.9458, 0.75, 0.4168], ["Al", 0.5542, 0.25, 0.9168], ["Al", 0.3564, 0.25, 0.7229], ["Al", 0.1436, 0.75, 0.2229], ["Al", 0.6436, 0.75, 0.2771], ["Al", 0.8564, 0.25, 0.7771], ["Al", 0.385, 0.25, 0.2836], ["Al", 0.115, 0.75, 0.7836], ["Al", 0.615, 0.75, 0.7164], ["Al", 0.885, 0.25, 0.2164]]}, "notes_on_the_results": {"doubts": ["In HSE06 the program warned of a possible lower state, with a gap or unpaired spins, though true metals can get that warning too. None was searched for.", "For a field along at least one axis, the Hall coefficient's sign depends on the scattering.", "In r²SCAN its ρλ differs 4.3-fold between directions, so a polycrystal's Hall coefficient can lie far from this mean."]}, "run_times": ["r²SCAN relaxation of the crystal, with a search for lower electronic states, in our DFT code (20 atoms): 713 s on 32 vCPUs (Intel Xeon).", "r²SCAN Fermi sheets at 295 K, with their orbits in a magnetic field, in our DFT code, in which at least one calculation stopped for want of memory: 144 s on 16 vCPUs (AMD EPYC).", "r²SCAN Fermi sheets at 295 K, with their orbits in a magnetic field, in our DFT code (20 atoms): 77 s on 16 vCPUs (AMD EPYC).", "r²SCAN Fermi sheets at 0 K, with their orbits in a magnetic field, in our DFT code, 2 runs (20 atoms): 74 to 75 s each on 16 vCPUs (AMD EPYC, Intel Xeon).", "PBEsol Fermi sheets at 295 K, with their orbits in a magnetic field, in our DFT code, in which at least one calculation stopped for want of memory: 121 s on 16 vCPUs (AMD EPYC).", "PBEsol Fermi sheets at 295 K, with their orbits in a magnetic field, in our DFT code (20 atoms): 68 s on 16 vCPUs (AMD EPYC).", "LAK Fermi sheets at 295 K, with their orbits in a magnetic field, in our DFT code, in which at least one calculation stopped for want of memory: 169 s on 16 vCPUs (AMD EPYC).", "LAK Fermi sheets at 295 K, with their orbits in a magnetic field, in our DFT code (20 atoms): 273 s on 16 vCPUs (Intel Xeon).", "HSE06 Fermi sheets at 295 K, with their orbits in a magnetic field, in our DFT code, in which at least one calculation stopped for want of memory: 169 s on 16 vCPUs (AMD EPYC).", "HSE06 Fermi sheets at 295 K, with their orbits in a magnetic field, in our DFT code (20 atoms): 130 s on 16 vCPUs (AMD EPYC).", "r²SCAN with spin–orbit coupling Fermi sheets at 295 K, with their orbits in a magnetic field, in our DFT code, in which at least one calculation stopped for want of memory: 836 s on 16 vCPUs (Intel Xeon).", "r²SCAN with spin–orbit coupling Fermi sheets at 295 K, with their orbits in a magnetic field, in our DFT code (20 atoms): 367 s on 16 vCPUs (Intel Xeon).", "r²SCAN Fermi sheets at 295 K, for the sum over their triangles, in our DFT code (20 atoms): 268 s on 16 vCPUs (AMD EPYC).", "PBEsol Fermi sheets at 295 K, for the sum over their triangles, in our DFT code (20 atoms): 84 s on 16 vCPUs (Intel Xeon).", "LAK Fermi sheets at 295 K, for the sum over their triangles, in our DFT code (20 atoms): 61 s on 16 vCPUs (AMD EPYC).", "HSE06 Fermi sheets at 295 K, for the sum over their triangles, in our DFT code (20 atoms): 181 s on 16 vCPUs (AMD EPYC).", "r²SCAN with spin–orbit coupling Fermi sheets at 295 K, for the sum over their triangles, in our DFT code (20 atoms): 118 s on 16 vCPUs (AMD EPYC)."]}